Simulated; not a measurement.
{"formula": "K2MgMnF6", "space_group": "P4/mmm", "property": "effective masses", "method": {"name": "r²SCAN+U without spin–orbit coupling or phonons, as the bare bands' conductivity masses, averaged over each edge's carriers at 300 K", "program": "The DFT code and BoltzTraP2 26.3.1"}, "notes": ["A carrier's mass is the harmonic mean over directions.", "The distance to the next band is the least at one k-point, among the states within 0.1 eV of the edge.", "The moments are held in their order, which a real crystal may have lost at 300 K. Another order, even of nearly the same energy, can halve or double a heavy mass.", "Values are capped at 50 mₑ. A heavier mass is only rough, and the interpolation's noise can make it far too light.", "These masses can depend strongly on the U, and with the same U two codes differed by a quarter in one of our tests. Real carriers in such a crystal may hop as small polarons, which are left out.", "The remaining notes are on the crystal's structure and ground state.", "In our tests on five chlorides and bromides, the gap in r²SCAN with a U was up to 1.5 eV too narrow. We have tested no fluoride, whose gap may be several eV too narrow.", "r²SCAN+U can choose the wrong magnetic order, or give one to a crystal that really has none."], "caution": "Some of these results are doubtful; see the notes after them.", "values": {"electron_mass_mₑ": 0.54, "electron_masses_by_direction_mₑ": {"in the ab plane": 0.54, "along c": 0.53}, "electron_density_of_states_mass_mₑ": 0.53, "effective_density_of_conduction_states_at_300_K_per_cm3": 9.8e+18, "distance_to_the_next_conduction_band_of_its_spin_eV": 0.95, "hole_mass_mₑ": 7.0, "hole_masses_by_direction_mₑ": {"in the ab plane": "over 50", "along c": 2.4}, "hole_density_of_states_mass_mₑ": 15, "effective_density_of_valence_states_at_300_K_per_cm3": 1.4e+21, "distance_to_the_next_valence_band_of_its_spin_eV": 0.08}, "structure": {"cell": {"a": 5.776, "c": 4.099}, "sites": [["K", "2e", 0, 0.5, 0.5], ["Mg", "1a", 0, 0, 0], ["Mn", "1c", 0.5, 0.5, 0], ["F", "1b", 0, 0, 0.5], ["F", "1d", 0.5, 0.5, 0.5], ["F", "4j", 0.2414, 0.2414, 0]], "relaxed_in": "r²SCAN+U (U = 1.7 eV on Mn)", "starting_structure": "a calculated one, made by putting other elements into a structure from the Materials Project or the Crystallography Open Database and relaxing it with the learned potential PET-OMat"}, "ground_state": {"method": "r²SCAN+U", "program": "dft", "energy_above_hull_meV_per_atom": 6, "magnetic_order": "antiferromagnetic"}, "notes_on_the_results": {"notes": ["Holes: 180 mₑ in the ab plane and 2.41 along c, with a harmonic mean of 7.04. Their density-of-states mass, with all bands and valleys, is 14.6 mₑ. At the edge's own wavevector, the next band of its spin lies 0.18 eV lower. Among the states within 0.1 eV of the edge, that vertical distance falls to about 0.08 eV.", "The magnetic cell is twice as large as the crystal's primitive cell. That folds the bands, so the next band can be the same one, brought from another wavevector."], "on_the_method": {"known_error": "We have no test on magnets or on bands as narrow as its holes', whose masses depend strongly on the functional and the U, and whose real carriers often hop as small polarons."}}, "run_times": {"this_property": ["r²SCAN+U single point with band energies, 5 runs (20 atoms, 192 k-points, spin-polarised): from 16 s (bands at 27 k-points) to 55 s (bands at 320 k-points) on 16 vCPUs (Intel Xeon), summing to 3.2 min.", "BoltzTraP2, band interpolation and Boltzmann transport (20 atoms, 6 bands, 218 irreducible k-points): 3 s on 4 vCPUs (AMD EPYC).", "Together these used 52 vCPU-minutes."]}}